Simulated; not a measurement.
{"formula": "FeC6N2H4Br2", "space_group": "Pmc2_1", "property": "a calculation that gave no result", "of": {"calculation": "the dielectric response"}, "method": {"name": "the dielectric response, for the crystal as relaxed in r²SCAN+rVV10", "program": "dft"}, "notes": ["Perturbation theory here doesn't take r²SCAN+rVV10 with spin. So this calculation moves atoms for the vibrations and the Born charges, and takes the electronic permittivity from HSE06, or failing that from PBEsol. It also repeats the whole in PBEsol, for comparison.", "The remaining notes are on the crystal's structure and ground state.", "Without a U, the gap in r²SCAN+rVV10 of a compound with moments on an open d shell can be several times too narrow.", "r²SCAN+rVV10 can choose the wrong magnetic order, or give one to a crystal that really has none."], "structure": {"cell": {"a": 3.69, "b": 7.181, "c": 16.145}, "sites": [["Fe", "2a", 0, 0.1024, 0], ["C", "2a", 0, 0.1438, 0.3351], ["C", "2a", 0, 0.1616, 0.1857], ["C", "2a", 0, 0.2525, 0.2621], ["C", "2a", 0, 0.4476, 0.2646], ["C", "2a", 0, 0.4412, 0.1161], ["C", "2a", 0, 0.4592, 0.6898], ["N", "2a", 0, 0.0512, 0.3936], ["N", "2a", 0, 0.2538, 0.1139], ["H", "2a", 0, 0.0113, 0.1821], ["H", "2a", 0, 0.3088, 0.6872], ["H", "2a", 0, 0.488, 0.5569], ["H", "2a", 0, 0.521, 0.3232], ["Br", "2b", 0.5, 0.1222, 0.5585], ["Br", "2b", 0.5, 0.322, 0.9398]], "relaxed_in": "r²SCAN+rVV10", "starting_structure": "a measured one from the Crystallography Open Database"}, "ground_state": {"method": "r²SCAN+rVV10", "program": "dft", "energy_above_hull_meV_per_atom": 243, "magnetic_order": "antiferromagnetic"}, "notes_on_the_results": {"notes": ["It was stopped before it finished."]}, "run_times": {"this_calculation": ["r²SCAN+rVV10 finite-difference Γ-point phonons with their ground state, unfinished (60 atoms, 30 k-points, spin-polarised): 6.8 h on 16 vCPUs (Intel Xeon)."]}}